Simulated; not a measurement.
{"formula": "Ba3P2S8", "space_group": "R-3m", "property": "electric field gradients and quadrupole couplings", "method": {"name": "r²SCAN+rVV10", "program": "dft", "known_error": "In our tests on 74 crystals, 83 quadrupole couplings of various elements lay typically 10% from the measured ones, and within 25% four times in five, though small ones can be far off."}, "notes": ["The gradients are for atoms at rest. Vzz is the tensor's principal value of largest size. A coupling is the size of eQVzz/h, for the isotope's tabulated quadrupole moment Q (Stone, IAEA, INDC(NDS)-0833, 2021). A site's number counts its element's sites in the structure's order.", "The remaining notes are on the crystal's structure and ground state.", "The gap in r²SCAN+rVV10 is typically 20 to 30% too narrow, by our tests."], "caution": "The crystal's structure or ground state is in some doubt; see the notes after the results.", "values": {"sites": {"Ba1": {"Vzz_1e21_V_per_m2": -11.0, "asymmetry": 0.0, "isotope": "137Ba", "quadrupole_coupling_size_MHz": 62.9, "highest_NQR_line_MHz": 31.4}, "Ba2": {"Vzz_1e21_V_per_m2": 6.58, "asymmetry": 0.0, "isotope": "137Ba", "quadrupole_coupling_size_MHz": 37.5, "highest_NQR_line_MHz": 18.8}, "P": {"Vzz_1e21_V_per_m2": -0.43, "asymmetry": 0.0}, "S1": {"Vzz_1e21_V_per_m2": 18.6, "asymmetry": 0.0, "Vzz_axis": "along c (towards a neighbouring P)", "isotope": "33S", "quadrupole_coupling_size_MHz": 31.2, "highest_NQR_line_MHz": 15.6}, "S2": {"Vzz_1e21_V_per_m2": 17.7, "asymmetry": 0.14, "Vzz_axis": "towards a neighbouring P", "isotope": "33S", "quadrupole_coupling_size_MHz": 29.7, "highest_NQR_line_MHz": 14.9}}}, "structure": {"cell": {"a": 6.585, "c": 26.016}, "sites": [["Ba", "3a", 0, 0, 0], ["Ba", "6c", 0, 0, 0.2129], ["P", "6c", 0, 0, 0.4093], ["S", "6c", 0, 0, 0.3316], ["S", "18h", 0.1644, 0.8356, 0.1019]], "relaxed_in": "r²SCAN+rVV10", "starting_structure": "a calculated one from the Open Quantum Materials Database"}, "ground_state": {"method": "r²SCAN+rVV10", "program": "dft", "energy_above_hull_meV_per_atom": 41, "magnetic_order": "none"}, "notes_on_the_results": {"notes": ["By Löwdin's projections, S1's p orbital along the axis of Vzz holds 1.19 electrons, and the two across it 1.74 each on average; S2's p orbital along the axis of Vzz holds 1.20 electrons, and the two across it 1.71 each on average. These counts move charge from anions to cations, so they compare only between sites with like neighbours, and to about 0.03 electron. In our tests such counts followed large changes of a gradient, but not always those of about 10%.", "The remaining notes are on the crystal's structure and ground state.", "The crystal lies 41 meV per atom above another structure of this formula, one from the Materials Project in space group P2_1/c."]}, "run_times": {"this_property": ["r²SCAN+rVV10 single point with electric field gradients (13 atoms, 196 k-points): 18 s on 4 vCPUs (AMD EPYC).", "r²SCAN+rVV10 single point (13 atoms, 196 k-points): 27 s on 4 vCPUs (AMD EPYC).", "Together these used 3.0 vCPU-minutes."]}}